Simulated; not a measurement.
{"formula": "Co2SiO4", "space_group": "Pnma", "property": "the elastic constants, and the bulk, shear and Young's moduli", "method": {"name": "small strains, starting from the crystal as relaxed in PBE+D3", "program": "our DFT code", "run_in": "PBE+D3", "as_run": ["Our DFT code strained the relaxed crystal, in PBE+D3."], "in_general": "The cell is strained slightly along each independent direction, its atoms are relaxed, and the elastic constants are read from the stresses, in the ground state's own method and magnetic order. The moduli are Hill's means for a dense polycrystal at 0 K. They say how a perfect crystal gives at first, and nothing of when it yields or breaks. Our DFT code, VASP or ABINIT gives the forces and stresses, and our own scripts fit the constants to them. Outside our DFT code they also relax the atoms, and they correct VASP's stress for its cutoff."}, "notes": ["Our DFT code strained the relaxed crystal, in PBE+D3."], "caution": "Some of these results are doubtful; see the notes after them.", "values": {"bulk_modulus_in_GPa": null, "shear_modulus_in_GPa": null, "Young's_modulus_in_GPa": null}, "structure": {"cell": {"a": 10.082, "b": 5.955, "c": 4.851}, "sites": [["Co", "4a", 0, 0, 0], ["Co", "4c", 0.2293, 0.25, 0.4957], ["Si", "4c", 0.4058, 0.25, 0.9276], ["O", "4c", 0.0581, 0.25, 0.7099], ["O", "4c", 0.4065, 0.25, 0.2656], ["O", "8d", 0.164, 0.5292, 0.2798]], "relaxed_in": "PBE+D3", "starting_structure": "a measured one from the Crystallography Open Database"}, "notes_on_the_results": {"notes": ["Stiffness: no reliable result. The energy jumps in a strained cell, as it does where the electrons end in another state, so the stresses give no reliable elastic constants.", "A linear fit to the stresses all the same gives, in GPa, C₁₁ = 235, C₁₂ = 166, C₁₃ = 171, C₂₂ = 309, C₂₃ = 198, C₃₃ = 337, C₄₄ = 71.9, C₅₅ = 63.7, C₆₆ = 48.9 (atoms relaxed under strains of about 1%, x along a and y in the plane of a and b). Hill's mean of those gives a bulk modulus of 212 GPa and a shear modulus of 59.1 GPa. These numbers may be far off, and don't count as results."], "on_the_method": {"caveats": ["D3's coefficients change steeply with this crystal's size, which may have given it a false cell, energy, modulus or magnetic order."]}}, "run_times": {"this_calculation": ["Our DFT code, PBE+D3 relaxation in a fixed cell for the elastic constants, 4 runs (28 atoms, 720 k-points, spin-polarised): from 3.9 min (3 steps) to 2.3 h (15 steps) on 16 vCPUs, summing to 2.9 h.", "Our DFT code, PBE+D3 relaxation in a fixed cell for the elastic constants, 3 runs (28 atoms, 720 k-points, spin-polarised): from 17 min (7 steps) to 37 min (21 steps) on 32 vCPUs (AMD EPYC), summing to 74 min.", "Our DFT code, PBE+D3 relaxation in a fixed cell for the elastic constants, with its SCF unconverged, 2 runs (28 atoms, 720 k-points, spin-polarised): 15 to 18 min each on 16 vCPUs (AMD EPYC).", "Together these used 95 vCPU-hours."]}}